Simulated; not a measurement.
{"formula": "GeVO2", "space_group": "R-3m", "property": "surface energy and work function", "of": {"face": "(0 0 0 1)", "termination": "half a plane of Ge, with O at 2.13 Å beneath it as cut"}, "method": {"name": "r²SCAN on a slab", "program": "dft", "known_error": "In our r²SCAN tests on four faces of Fe and Ni, work functions were 0.25 to 1.0 eV too low, and Fe's mean surface energy matched measurement; other magnets' are untested."}, "notes": ["The slab was started in the crystal's magnetic order, and no other was tried at the face.", "The surface stress is rough: in our test on one face of a metal, it went from 0.8 to 1.9 N/m with the mesh and the thickness.", "The moments are sizes, for each element's outermost atoms, however deep those lie. Each is within a sphere whose radius is about 0.4 of its atom's shortest bond, so a change in that bond at the face changes the value by that alone.", "The cut leaves half of one plane on each side, and a face that ends in a whole plane can have very different values.", "The cut breaks 13.5 Ge–O (2.13 Å) bonds per nm², for the two new faces together.", "The slab's atoms weren't shaken in DFT, so any distortion that orders the orbitals at the face may have been missed. In our tests with a U on six faces whose ions have a choice of orbitals, shaking lowered two surface energies, by 12 and 23%.", "The slab is bare and stoichiometric. A learned potential (PET-OMat) chose its cut and starting positions, from which r²SCAN relaxed it, with its middle held. A reconstruction may have been missed, and no other thickness was tried.", "The remaining notes are on the crystal's structure and ground state.", "Without a U, r²SCAN can turn an insulating oxide or halide with moments into a metal.", "r²SCAN can give a metal moments that are too large, or that the real one lacks, and can choose the wrong order."], "caution": "Some of these results are doubtful; see the notes after them.", "values": {"surface_energy_J_per_m2": 0.43, "work_function_eV": 4.32, "tensile_surface_stress_averaged_over_directions_N_per_m": -0.7, "outer_atoms_move_out_from_slab_middle_A": {"Ge": -0.2}, "moment_within_spheres_of_topmost_atoms_μB": {"V": 1.3}, "their_moment_within_spheres_in_the_crystal_μB": {"V": 1.39}}, "structure": {"cell": {"a": 2.924, "c": 19.268}, "sites": [["Ge", "3a", 0, 0, 0], ["V", "3b", 0, 0, 0.5], ["O", "6c", 0, 0, 0.1108]], "relaxed_in": "r²SCAN", "starting_structure": "a calculated one from the Alexandria database", "slab": {"atoms": 32, "thickness_A": 12.8, "surface_cell": {"a": 2.9, "b": 10.22, "gamma": 90.0}}}, "ground_state": {"method": "r²SCAN", "program": "dft", "energy_above_hull_meV_per_atom": 184, "magnetic_order": "antiferromagnetic"}, "notes_on_the_results": {"notes": ["The final run leaves forces of up to 0.22 eV/Å, so the slab isn't fully relaxed.", "In r²SCAN+U (U = 1 eV on V) the crystal is a metal. Here it's relaxed and cut without the U, which our slabs keep only for closed shells, or for magnets with a clear gap. The slab's d or f electrons may still have settled in other orbitals than the crystal's, which isn't checked directly.", "Another cut of this face gives 0.42 J/m², as the mean of its two sides.", "The remaining notes are on the crystal's structure and ground state.", "A distortion to a lower symmetry strains the crystal by up to 1.2%, which is averaged out in the structure that is given."]}, "run_times": {"this_property": ["The learned potential PET-OMat, first guess at the structure, which DFT may not use (8 atoms): 8 s on 4 vCPUs (AMD EPYC).", "The learned potential PET-OMat, screening and relaxations of candidate slabs, 3 runs (at most 96 atoms): from 39 s (1 face) to 2.9 min (12 faces) on 16 vCPUs, summing to 4.6 min.", "r²SCAN relaxation in a fixed cell, 2 runs (spin-polarised, cell with vacuum): 61 s (32 atoms, 52 k-points, 6 steps) and 66 s (16 atoms, 104 k-points, 8 steps) on 16 vCPUs (AMD EPYC).", "r²SCAN single point, 4 runs (spin-polarised): from 51 s (8 atoms, 2,299 k-points) to 2.5 min (32 atoms, 114 k-points, cell with vacuum) on 16 vCPUs (AMD EPYC), summing to 5.3 min.", "r²SCAN relaxation in a fixed cell, 3 runs (spin-polarised, cell with vacuum): from 43 s (40 atoms, 42 k-points, 7 steps) to 5.9 min (48 atoms, 42 k-points, 6 steps) on 16 vCPUs, summing to 8.2 min.", "r²SCAN single point, 5 runs (spin-polarised): from 39 s (16 atoms, 1,170 k-points) to 4.7 min (48 atoms, 90 k-points, cell with vacuum) on 16 vCPUs, summing to 11 min.", "r²SCAN single point (40 atoms, 90 k-points, spin-polarised, cell with vacuum): 6 s on one H100 GPU.", "Together these used 8.3 vCPU-hours and 6 s of an H100.", "These runs were for 5 cuts of its faces together."]}}